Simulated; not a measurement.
{"material": "amorphous Pr₀.₈Be₀.₂O₀.₈₅N₀.₃₇ on GaN", "family": "amorphous insulators on GaN and silicon carbide", "design": {"channel": "GaN", "host": "Pr", "guest": "Be", "share": 0.2, "nitrogen": 0.3}, "what": "one periodic stack of amorphous Pr₀.₈Be₀.₂O₀.₈₅N₀.₃₇ and GaN(0001), with two interfaces", "formula": "Be10Ga120Pr40H18N140O49", "method": "Quenched from the melt with the learned potential PET-MAD, and partly relaxed in r²SCAN (our DFT code) with the channel's inner planes held. The barriers use this stack's line-up, HSE06 edges for the channel, and dielectric-dependent PBE0 edges for the vibrating glass. The channel is two mirrored halves, whose backs are capped with hydrogen and face each other across a gap.", "check_against_measurements": {"summary": "Barriers for holes were compared with 18 photoemission values from three groups, mostly of simple oxides on GaN. A change of insulator within one group's values was 0.63 eV off, against 1.03 eV for predicting no change, but among the metal oxides alone it was hardly better than predicting no change. Barriers for electrons failed the same check (1.6 eV off, no better than no change), and oxynitrides, the interface's own dipole and the other properties are unchecked.", "properties": {"barrier for holes": {"bar": "missed, with an error in a change of 0.63 eV, where 0.5 was allowed and predicting no change gives 1.03", "least_change_taken_as_resolved": "0.65 eV"}}, "failed": {"barrier for electrons": "an error in a change of 1.63 eV, against a bar of 0.50 and 1.60 for predicting no change"}}, "known_limit": "Against 12 measured cases on GaN and SiC, ten of this method's conduction edges were within about 0.8 eV, as often high as low. MgO's was about 3 eV too low, and that of an oxide of Al and Ti 1.5 eV too high. So a change in the barrier for electrons between insulators was no better than predicting none. Where our DFT code holds a lanthanide's 4f shell in the core, it uses pslibrary's PAW files with an added f projector. That projector was set by agreement with VASP, so a repeat in VASP isn't wholly independent.", "caveats": ["The learned potential treated Pr as La. DFT has Pr with its 4f shell in the core, so the edges leave out any 4f levels.", "By our own rule, a cell is partly crystallised if its cations' strongest Bragg peak is over half a perfect crystal's. Glassy ones have 0.15 to 0.4 of it, and some lie between.", "The hybrid's gaps of these glasses can miss those of real films by about 2 eV either way. Silica's is 9.9 eV against a measured 8.9 (Afanas'ev and Stesmans, 2000), and MgO's barriers on GaN are 2.3 eV for holes and 0.1 for electrons, against a measured 1.2 and 2.8 (Supardan and colleagues, 2019)."], "quench_ps": 13.8, "partly_crystallised": false, "strongest_bragg_peak_of_the_cations": 0.156, "barriers_ev": {"electrons": 0.942, "holes": -0.881}, "r2scan_gap_at_one_k_point_ev": 1.174, "largest_force_left_ev_angstrom": 0.123, "structure_from_learned_potential": {"lattice_angstrom": [[9.567, 5.524, 0.0], [-9.567, 5.524, 0.0], [0.0, 0.0, 49.958]], "sites_fractional": [["Ga", 0.9974, 0.5171, 0.5607], ["Ga", 0.1424, 0.8055, 0.5581], ["Ga", 0.0144, 0.997, 0.5622], ["Ga", 0.1645, 0.3315, 0.5653], ["Ga", 0.3317, 0.6641, 0.564], ["Ga", 0.334, 0.1617, 0.555], ["Ga", 0.5018, 0.5002, 0.5639], ["Ga", 0.6804, 0.8338, 0.5621], ["Ga", 0.5016, 0.9904, 0.567], ["Ga", 0.6717, 0.3293, 0.5644], ["Ga", 0.8522, 0.6637, 0.5601], ["Ga", 0.8343, 0.1701, 0.5547], ["N", 0.1735, 0.6614, 0.5456], ["N", 0.3263, 0.9871, 0.5516], ["N", 0.1699, 0.1694, 0.5486], ["N", 0.3336, 0.4963, 0.5506], ["N", 0.5071, 0.8296, 0.5505], ["N", 0.5026, 0.3307, 0.5504], ["N", 0.6752, 0.6628, 0.5505], ["N", 0.8463, 0.0063, 0.5497], ["N", 0.6601, 0.158, 0.5493], ["N", 0.8245, 0.489, 0.5461], ["N", 0.9977, 0.8351, 0.5452], ["N", 0.0012, 0.342, 0.5501], ["Ga", 0.1682, 0.6654, 0.508], ["Ga", 0.3331, 0.9963, 0.5098], ["Ga", 0.1654, 0.1675, 0.5092], ["Ga", 0.3335, 0.5002, 0.511], ["Ga", 0.5001, 0.8323, 0.511], ["Ga", 0.503, 0.336, 0.5099], ["Ga", 0.6678, 0.6656, 0.5104], ["Ga", 0.8346, 0.9988, 0.5093], ["Ga", 0.6634, 0.1658, 0.5096], ["Ga", 0.8322, 0.4985, 0.5085], ["Ga", 0.9992, 0.8337, 0.5076], ["Ga", 0.0028, 0.3373, 0.5096], ["N", 0.0, 0.5, 0.4968], ["N", 0.1667, 0.8333, 0.4968], ["N", 0.0, 0.0, 0.4968], ["N", 0.1667, 0.3333, 0.4968], ["N", 0.3333, 0.6667, 0.4968], ["N", 0.3333, 0.1667, 0.4968], ["N", 0.5, 0.5, 0.4968], ["N", 0.6667, 0.8333, 0.4968], ["N", 0.5, 0.0, 0.4968], ["N", 0.6667, 0.3333, 0.4968], ["N", 0.8333, 0.6667, 0.4968], ["N", 0.8333, 0.1667, 0.4968], ["Ga", 0.0, 0.5, 0.4577], ["Ga", 0.1667, 0.8333, 0.4577], ["Ga", 0.0, 0.0, 0.4577], ["Ga", 0.1667, 0.3333, 0.4577], ["Ga", 0.3333, 0.6667, 0.4577], ["Ga", 0.3333, 0.1667, 0.4577], ["Ga", 0.5, 0.5, 0.4577], ["Ga", 0.6667, 0.8333, 0.4577], ["Ga", 0.5, 0.0, 0.4577], ["Ga", 0.6667, 0.3333, 0.4577], ["Ga", 0.8333, 0.6667, 0.4577], ["Ga", 0.8333, 0.1667, 0.4577], ["N", 0.1667, 0.6667, 0.4448], ["N", 0.3333, 1.0, 0.4448], ["N", 0.1667, 0.1667, 0.4448], ["N", 0.3333, 0.5, 0.4448], ["N", 0.5, 0.8333, 0.4448], ["N", 0.5, 0.3333, 0.4448], ["N", 0.6667, 0.6667, 0.4448], ["N", 0.8333, 1.0, 0.4448], ["N", 0.6667, 0.1667, 0.4448], ["N", 0.8333, 0.5, 0.4448], ["N", 0.0, 0.8333, 0.4448], ["N", 1.0, 0.3333, 0.4448], ["Ga", 0.1667, 0.6667, 0.4057], ["Ga", 0.3333, 1.0, 0.4057], ["Ga", 0.1667, 0.1667, 0.4057], ["Ga", 0.3333, 0.5, 0.4057], ["Ga", 0.5, 0.8333, 0.4057], ["Ga", 0.5, 0.3333, 0.4057], ["Ga", 0.6667, 0.6667, 0.4057], ["Ga", 0.8333, 1.0, 0.4057], ["Ga", 0.6667, 0.1667, 0.4057], ["Ga", 0.8333, 0.5, 0.4057], ["Ga", 0.0, 0.8333, 0.4057], ["Ga", 1.0, 0.3333, 0.4057], ["N", 0.0, 0.5, 0.3929], ["N", 0.1667, 0.8333, 0.3929], ["N", 0.0, 0.0, 0.3929], ["N", 0.1667, 0.3333, 0.3929], ["N", 0.3333, 0.6667, 0.3929], ["N", 0.3333, 0.1667, 0.3929], ["N", 0.5, 0.5, 0.3929], ["N", 0.6667, 0.8333, 0.3929], ["N", 0.5, 0.0, 0.3929], ["N", 0.6667, 0.3333, 0.3929], ["N", 0.8333, 0.6667, 0.3929], ["N", 0.8333, 0.1667, 0.3929], ["Ga", 0.0, 0.5, 0.3537], ["Ga", 0.1667, 0.8333, 0.3537], ["Ga", 0.0, 0.0, 0.3537], ["Ga", 0.1667, 0.3333, 0.3537], ["Ga", 0.3333, 0.6667, 0.3537], ["Ga", 0.3333, 0.1667, 0.3537], ["Ga", 0.5, 0.5, 0.3537], ["Ga", 0.6667, 0.8333, 0.3537], ["Ga", 0.5, 0.0, 0.3537], ["Ga", 0.6667, 0.3333, 0.3537], ["Ga", 0.8333, 0.6667, 0.3537], ["Ga", 0.8333, 0.1667, 0.3537], ["N", 0.1667, 0.6667, 0.3409], ["N", 0.3333, 1.0, 0.3409], ["N", 0.1667, 0.1667, 0.3409], ["N", 0.3333, 0.5, 0.3409], ["N", 0.5, 0.8333, 0.3409], ["N", 0.5, 0.3333, 0.3409], ["N", 0.6667, 0.6667, 0.3409], ["N", 0.8333, 1.0, 0.3409], ["N", 0.6667, 0.1667, 0.3409], ["N", 0.8333, 0.5, 0.3409], ["N", 0.0, 0.8333, 0.3409], ["N", 1.0, 0.3333, 0.3409], ["H", 0.3333, 1.0, 0.3204], ["H", 0.1667, 0.1667, 0.3204], ["H", 0.3333, 0.5, 0.3204], ["H", 0.5, 0.8333, 0.3204], ["H", 0.6667, 0.6667, 0.3204], ["H", 0.6667, 0.1667, 0.3204], ["H", 0.8333, 0.5, 0.3204], ["H", 0.0, 0.8333, 0.3204], ["H", 1.0, 0.3333, 0.3204], ["Ga", 0.9919, 0.4977, 0.9989], ["Ga", 0.1782, 0.8327, 0.9993], ["Ga", 0.001, 0.0117, 0.9959], ["Ga", 0.1794, 0.3404, 0.9992], ["Ga", 0.34, 0.6678, 0.0044], ["Ga", 0.3311, 0.1654, 0.9997], ["Ga", 0.5105, 0.5018, 0.0016], ["Ga", 0.6632, 0.8506, 0.9998], ["Ga", 0.5163, 0.9969, 0.9988], ["Ga", 0.6578, 0.3223, 0.997], ["Ga", 0.8421, 0.6793, 0.9973], ["Ga", 0.8314, 0.1641, 0.0104], ["N", 0.1647, 0.6594, 0.0123], ["N", 0.345, 0.0018, 0.011], ["N", 0.1671, 0.1695, 0.0125], ["N", 0.3421, 0.5017, 0.0144], ["N", 0.4968, 0.8319, 0.0166], ["N", 0.4999, 0.3313, 0.013], ["N", 0.6733, 0.6796, 0.0106], ["N", 0.8363, 0.9991, 0.0144], ["N", 0.667, 0.1685, 0.0144], ["N", 0.8259, 0.4999, 0.0106], ["N", 0.0112, 0.8432, 0.0105], ["N", 0.0029, 0.3342, 0.012], ["Ga", 0.166, 0.6662, 0.0521], ["Ga", 0.3352, 0.0003, 0.051], ["Ga", 0.1663, 0.1663, 0.0515], ["Ga", 0.3346, 0.4996, 0.0529], ["Ga", 0.5002, 0.8338, 0.054], ["Ga", 0.4998, 0.3326, 0.0519], ["Ga", 0.6681, 0.6688, 0.0511], ["Ga", 0.8342, 0.9966, 0.0534], ["Ga", 0.6633, 0.1671, 0.0533], ["Ga", 0.8312, 0.4998, 0.0507], ["Ga", 0.0016, 0.8351, 0.0506], ["Ga", 0.0038, 0.3367, 0.0526], ["N", 0.0, 0.5, 0.0648], ["N", 0.1667, 0.8333, 0.0648], ["N", 0.0, 0.0, 0.0648], ["N", 0.1667, 0.3333, 0.0648], ["N", 0.3333, 0.6667, 0.0648], ["N", 0.3333, 0.1667, 0.0648], ["N", 0.5, 0.5, 0.0648], ["N", 0.6667, 0.8333, 0.0648], ["N", 0.5, 0.0, 0.0648], ["N", 0.6667, 0.3333, 0.0648], ["N", 0.8333, 0.6667, 0.0648], ["N", 0.8333, 0.1667, 0.0648], ["Ga", 0.0, 0.5, 0.104], ["Ga", 0.1667, 0.8333, 0.104], ["Ga", 0.0, 0.0, 0.104], ["Ga", 0.1667, 0.3333, 0.104], ["Ga", 0.3333, 0.6667, 0.104], ["Ga", 0.3333, 0.1667, 0.104], ["Ga", 0.5, 0.5, 0.104], ["Ga", 0.6667, 0.8333, 0.104], ["Ga", 0.5, 0.0, 0.104], ["Ga", 0.6667, 0.3333, 0.104], ["Ga", 0.8333, 0.6667, 0.104], ["Ga", 0.8333, 0.1667, 0.104], ["N", 0.1667, 0.6667, 0.1168], ["N", 0.3333, 1.0, 0.1168], ["N", 0.1667, 0.1667, 0.1168], ["N", 0.3333, 0.5, 0.1168], ["N", 0.5, 0.8333, 0.1168], ["N", 0.5, 0.3333, 0.1168], ["N", 0.6667, 0.6667, 0.1168], ["N", 0.8333, 1.0, 0.1168], ["N", 0.6667, 0.1667, 0.1168], ["N", 0.8333, 0.5, 0.1168], ["N", 0.0, 0.8333, 0.1168], ["N", 1.0, 0.3333, 0.1168], ["Ga", 0.1667, 0.6667, 0.156], ["Ga", 0.3333, 1.0, 0.156], ["Ga", 0.1667, 0.1667, 0.156], ["Ga", 0.3333, 0.5, 0.156], ["Ga", 0.5, 0.8333, 0.156], ["Ga", 0.5, 0.3333, 0.156], ["Ga", 0.6667, 0.6667, 0.156], ["Ga", 0.8333, 1.0, 0.156], ["Ga", 0.6667, 0.1667, 0.156], ["Ga", 0.8333, 0.5, 0.156], ["Ga", 0.0, 0.8333, 0.156], ["Ga", 1.0, 0.3333, 0.156], ["N", 0.0, 0.5, 0.1688], ["N", 0.1667, 0.8333, 0.1688], ["N", 0.0, 0.0, 0.1688], ["N", 0.1667, 0.3333, 0.1688], ["N", 0.3333, 0.6667, 0.1688], ["N", 0.3333, 0.1667, 0.1688], ["N", 0.5, 0.5, 0.1688], ["N", 0.6667, 0.8333, 0.1688], ["N", 0.5, 0.0, 0.1688], ["N", 0.6667, 0.3333, 0.1688], ["N", 0.8333, 0.6667, 0.1688], ["N", 0.8333, 0.1667, 0.1688], ["Ga", 0.0, 0.5, 0.2079], ["Ga", 0.1667, 0.8333, 0.2079], ["Ga", 0.0, 0.0, 0.2079], ["Ga", 0.1667, 0.3333, 0.2079], ["Ga", 0.3333, 0.6667, 0.2079], ["Ga", 0.3333, 0.1667, 0.2079], ["Ga", 0.5, 0.5, 0.2079], ["Ga", 0.6667, 0.8333, 0.2079], ["Ga", 0.5, 0.0, 0.2079], ["Ga", 0.6667, 0.3333, 0.2079], ["Ga", 0.8333, 0.6667, 0.2079], ["Ga", 0.8333, 0.1667, 0.2079], ["N", 0.1667, 0.6667, 0.2208], ["N", 0.3333, 1.0, 0.2208], ["N", 0.1667, 0.1667, 0.2208], ["N", 0.3333, 0.5, 0.2208], ["N", 0.5, 0.8333, 0.2208], ["N", 0.5, 0.3333, 0.2208], ["N", 0.6667, 0.6667, 0.2208], ["N", 0.8333, 1.0, 0.2208], ["N", 0.6667, 0.1667, 0.2208], ["N", 0.8333, 0.5, 0.2208], ["N", 0.0, 0.8333, 0.2208], ["N", 1.0, 0.3333, 0.2208], ["H", 0.3333, 1.0, 0.2412], ["H", 0.1667, 0.1667, 0.2412], ["H", 0.3333, 0.5, 0.2412], ["H", 0.5, 0.8333, 0.2412], ["H", 0.6667, 0.6667, 0.2412], ["H", 0.6667, 0.1667, 0.2412], ["H", 0.8333, 0.5, 0.2412], ["H", 0.0, 0.8333, 0.2412], ["H", 1.0, 0.3333, 0.2412], ["O", 0.7401, 0.6832, 0.7293], ["Be", 0.1064, 0.3064, 0.6657], ["N", 0.1535, 0.794, 0.6572], ["Be", 0.9848, 0.2127, 0.8936], ["N", 0.7602, 0.9628, 0.7947], ["O", 0.5381, 0.8007, 0.7097], ["Pr", 0.6595, 0.82, 0.7535], ["N", 0.2468, 0.4607, 0.6575], ["O", 0.6157, 0.6621, 0.6693], ["O", 0.4653, 0.4704, 0.9003], ["N", 0.7066, 0.3439, 0.6012], ["O", 0.1976, 0.8083, 0.9626], ["O", 0.4707, 0.01, 0.8852], ["O", 0.9068, 0.9915, 0.7325], ["Pr", 0.146, 0.1871, 0.8507], ["O", 0.3073, 0.1529, 0.9626], ["O", 0.5486, 0.8128, 0.924], ["Pr", 0.047, 0.5396, 0.7586], ["N", 0.3003, 0.6713, 0.6013], ["Be", 0.3672, 0.0898, 0.891], ["O", 0.492, 0.4936, 0.9635], ["Pr", 0.3594, 0.1993, 0.7406], ["O", 0.3718, 0.1744, 0.8649], ["O", 0.1981, 0.9551, 0.8953], ["O", 0.7592, 0.6591, 0.8507], ["Pr", 0.9869, 0.8135, 0.7312], ["Pr", 0.0162, 0.2386, 0.7241], ["O", 0.3462, 0.1076, 0.636], ["N", 0.987, 0.2666, 0.8616], ["Pr", 0.1943, 0.0188, 0.6724], ["O", 0.584, 0.3836, 0.6501], ["O", 0.8788, 0.5854, 0.6588], ["Be", 0.8405, 0.8021, 0.8699], ["Pr", 0.6948, 0.5202, 0.6912], ["O", 0.2034, 0.5528, 0.7952], ["O", 0.9797, 0.8335, 0.7801], ["Pr", 0.585, 0.4001, 0.8659], ["O", 0.2113, 0.2858, 0.7505], ["N", 0.57, 0.6316, 0.7847], ["Pr", 0.1851, 0.6086, 0.9412], ["O", 0.1899, 0.7964, 0.7622], ["O", 0.4721, 0.3921, 0.7106], ["O", 0.1079, 0.1666, 0.6565], ["O", 0.4439, 0.7623, 0.8437], ["Pr", 0.6961, 0.5113, 0.7686], ["O", 0.0544, 0.9798, 0.598], ["Pr", 0.6854, 0.4961, 0.9391], ["Pr", 0.5885, 0.0799, 0.9272], ["Be", 0.053, 0.9479, 0.8853], ["O", 0.3936, 0.3646, 0.8283], ["N", 0.0019, 0.6644, 0.5869], ["Be", 0.9896, 0.7406, 0.6635], ["O", 0.5055, 0.9211, 0.7599], ["O", 0.245, 0.986, 0.7153], ["O", 0.8585, 0.6984, 0.9601], ["O", 0.9181, 0.8193, 0.9001], ["O", 0.9193, 0.2733, 0.7615], ["O", 0.0833, 0.3566, 0.9134], ["Pr", 0.9403, 0.0702, 0.6203], ["Pr", 0.6749, 0.1424, 0.7786], ["Pr", 0.1161, 0.4934, 0.62], ["N", 0.813, 0.1463, 0.9104], ["Pr", 0.6715, 0.0791, 0.8552], ["Pr", 0.996, 0.3939, 0.8208], ["N", 0.6095, 0.2693, 0.9605], ["Pr", 0.3501, 0.8397, 0.724], ["Pr", 0.4671, 0.6731, 0.8861], ["N", 0.2069, 0.3961, 0.9621], ["N", 0.1263, 0.3009, 0.6023], ["Pr", 0.9532, 0.2487, 0.9516], ["O", 0.9728, 0.4717, 0.9616], ["N", 0.534, 0.0474, 0.8166], ["Pr", 0.9561, 0.7057, 0.8228], ["Pr", 0.8017, 0.9282, 0.9194], ["N", 0.982, 0.0373, 0.9587], ["Pr", 0.7347, 0.5473, 0.6197], ["Be", 0.1535, 0.8931, 0.7825], ["Pr", 0.2576, 0.8195, 0.8658], ["O", 0.3951, 0.6739, 0.9666], ["N", 0.2183, 0.5926, 0.7194], ["Pr", 0.2368, 0.8752, 0.6141], ["O", 0.7234, 0.9787, 0.6482], ["N", 0.8808, 0.5095, 0.7934], ["Be", 0.4496, 0.2019, 0.9496], ["O", 0.2073, 0.8719, 0.8148], ["O", 0.0502, 0.5967, 0.85], ["Pr", 0.3383, 0.3346, 0.6302], ["O", 0.0625, 0.1096, 0.8973], ["O", 0.9499, 0.8379, 0.6805], ["N", 0.9769, 0.3008, 0.6821], ["N", 0.6187, 0.9549, 0.9699], ["Pr", 0.9327, 0.4286, 0.8848], ["O", 0.1056, 0.2548, 0.8095], ["O", 0.717, 0.849, 0.8739], ["Pr", 0.3282, 0.4348, 0.79], ["Pr", 0.7529, 0.8839, 0.6856], ["Pr", 0.0791, 0.9016, 0.9412], ["Pr", 0.392, 0.1466, 0.8139], ["Pr", 0.9965, 0.0678, 0.7806], ["O", 0.7257, 0.8533, 0.5982], ["Pr", 0.0541, 0.5395, 0.6844], ["O", 0.9196, 0.5727, 0.7217], ["O", 0.2234, 0.0595, 0.7787], ["Pr", 0.2674, 0.2872, 0.9249], ["Pr", 0.5333, 0.7915, 0.6223], ["Pr", 0.657, 0.7733, 0.8242], ["Pr", 0.398, 0.5538, 0.6972], ["Be", 0.3679, 0.5178, 0.9645], ["O", 0.9991, 0.9224, 0.8545], ["O", 0.7439, 0.3108, 0.8533], ["N", 0.4924, 0.9804, 0.6048], ["O", 0.2524, 0.6667, 0.8971], ["Be", 0.5209, 0.8102, 0.9539], ["N", 0.5399, 0.2695, 0.7728], ["O", 0.5105, 0.5061, 0.6012], ["Pr", 0.3682, 0.8088, 0.7993], ["O", 0.7446, 0.4458, 0.9004], ["O", 0.4324, 0.1829, 0.9184], ["Pr", 0.594, 0.1793, 0.6331]]}, "structure_after_r2scan": {"lattice_angstrom": [[9.567, 5.524, 0.0], [-9.567, 5.524, 0.0], [0.0, 0.0, 49.958]], "sites_fractional": [["Ga", 0.9978, 0.5186, 0.5612], ["Ga", 0.1441, 0.8076, 0.5585], ["Ga", 0.0133, 0.9986, 0.5629], ["Ga", 0.1627, 0.3334, 0.5655], ["Ga", 0.3324, 0.6668, 0.5648], ["Ga", 0.3334, 0.1628, 0.5557], ["Ga", 0.5012, 0.5009, 0.564], ["Ga", 0.6794, 0.8351, 0.5629], ["Ga", 0.4996, 0.9909, 0.5674], ["Ga", 0.6725, 0.3291, 0.5648], ["Ga", 0.8536, 0.6666, 0.5606], ["Ga", 0.8352, 0.1717, 0.5558], ["N", 0.1736, 0.6627, 0.5458], ["N", 0.326, 0.9885, 0.5513], ["N", 0.1695, 0.1707, 0.5489], ["N", 0.3335, 0.498, 0.5507], ["N", 0.5073, 0.8312, 0.5506], ["N", 0.5029, 0.3313, 0.5504], ["N", 0.6757, 0.6647, 0.5507], ["N", 0.8457, 0.0068, 0.5499], ["N", 0.6605, 0.1582, 0.5495], ["N", 0.825, 0.4912, 0.5465], ["N", 0.9991, 0.8377, 0.5455], ["N", 0.0007, 0.3435, 0.5497], ["Ga", 0.1683, 0.6654, 0.5084], ["Ga", 0.3329, 0.9964, 0.5102], ["Ga", 0.1654, 0.1677, 0.5097], ["Ga", 0.3331, 0.5004, 0.5114], ["Ga", 0.5002, 0.8326, 0.5114], ["Ga", 0.5029, 0.3359, 0.5102], ["Ga", 0.6681, 0.6661, 0.5109], ["Ga", 0.8347, 0.9992, 0.5098], ["Ga", 0.6636, 0.1656, 0.5101], ["Ga", 0.8323, 0.4987, 0.5089], ["Ga", 0.9993, 0.8339, 0.508], ["Ga", 0.0024, 0.3374, 0.5099], ["N", 0.0, 0.5, 0.4968], ["N", 0.1667, 0.8333, 0.4968], ["N", 0.0, 0.0, 0.4968], ["N", 0.1667, 0.3333, 0.4968], ["N", 0.3333, 0.6667, 0.4968], ["N", 0.3333, 0.1667, 0.4968], ["N", 0.5, 0.5, 0.4968], ["N", 0.6667, 0.8333, 0.4968], ["N", 0.5, 0.0, 0.4968], ["N", 0.6667, 0.3333, 0.4968], ["N", 0.8333, 0.6667, 0.4968], ["N", 0.8333, 0.1667, 0.4968], ["Ga", 0.0, 0.5, 0.4577], ["Ga", 0.1667, 0.8333, 0.4577], ["Ga", 0.0, 0.0, 0.4577], ["Ga", 0.1667, 0.3333, 0.4577], ["Ga", 0.3333, 0.6667, 0.4577], ["Ga", 0.3333, 0.1667, 0.4577], ["Ga", 0.5, 0.5, 0.4577], ["Ga", 0.6667, 0.8333, 0.4577], ["Ga", 0.5, 0.0, 0.4577], ["Ga", 0.6667, 0.3333, 0.4577], ["Ga", 0.8333, 0.6667, 0.4577], ["Ga", 0.8333, 0.1667, 0.4577], ["N", 0.1667, 0.6667, 0.4448], ["N", 0.3333, 1.0, 0.4448], ["N", 0.1667, 0.1667, 0.4448], ["N", 0.3333, 0.5, 0.4448], ["N", 0.5, 0.8333, 0.4448], ["N", 0.5, 0.3333, 0.4448], ["N", 0.6667, 0.6667, 0.4448], ["N", 0.8333, 1.0, 0.4448], ["N", 0.6667, 0.1667, 0.4448], ["N", 0.8333, 0.5, 0.4448], ["N", 0.0, 0.8333, 0.4448], ["N", 1.0, 0.3333, 0.4448], ["Ga", 0.1667, 0.6667, 0.4057], ["Ga", 0.3333, 1.0, 0.4057], ["Ga", 0.1667, 0.1667, 0.4057], ["Ga", 0.3333, 0.5, 0.4057], ["Ga", 0.5, 0.8333, 0.4057], ["Ga", 0.5, 0.3333, 0.4057], ["Ga", 0.6667, 0.6667, 0.4057], ["Ga", 0.8333, 1.0, 0.4057], ["Ga", 0.6667, 0.1667, 0.4057], ["Ga", 0.8333, 0.5, 0.4057], ["Ga", 0.0, 0.8333, 0.4057], ["Ga", 1.0, 0.3333, 0.4057], ["N", 0.0, 0.5, 0.3929], ["N", 0.1667, 0.8333, 0.3929], ["N", 0.0, 0.0, 0.3929], ["N", 0.1667, 0.3333, 0.3929], ["N", 0.3333, 0.6667, 0.3929], ["N", 0.3333, 0.1667, 0.3929], ["N", 0.5, 0.5, 0.3929], ["N", 0.6667, 0.8333, 0.3929], ["N", 0.5, 0.0, 0.3929], ["N", 0.6667, 0.3333, 0.3929], ["N", 0.8333, 0.6667, 0.3929], ["N", 0.8333, 0.1667, 0.3929], ["Ga", 0.0, 0.5, 0.3537], ["Ga", 0.1667, 0.8333, 0.3537], ["Ga", 0.0, 0.0, 0.3537], ["Ga", 0.1667, 0.3333, 0.3537], ["Ga", 0.3333, 0.6667, 0.3537], ["Ga", 0.3333, 0.1667, 0.3537], ["Ga", 0.5, 0.5, 0.3537], ["Ga", 0.6667, 0.8333, 0.3537], ["Ga", 0.5, 0.0, 0.3537], ["Ga", 0.6667, 0.3333, 0.3537], ["Ga", 0.8333, 0.6667, 0.3537], ["Ga", 0.8333, 0.1667, 0.3537], ["N", 0.1667, 0.6667, 0.3409], ["N", 0.3333, 1.0, 0.3409], ["N", 0.1667, 0.1667, 0.3409], ["N", 0.3333, 0.5, 0.3409], ["N", 0.5, 0.8333, 0.3409], ["N", 0.5, 0.3333, 0.3409], ["N", 0.6667, 0.6667, 0.3409], ["N", 0.8333, 1.0, 0.3409], ["N", 0.6667, 0.1667, 0.3409], ["N", 0.8333, 0.5, 0.3409], ["N", 0.0, 0.8333, 0.3409], ["N", 1.0, 0.3333, 0.3409], ["H", 0.3333, 1.0, 0.3204], ["H", 0.1667, 0.1667, 0.3204], ["H", 0.3333, 0.5, 0.3204], ["H", 0.5, 0.8333, 0.3204], ["H", 0.6667, 0.6667, 0.3204], ["H", 0.6667, 0.1667, 0.3204], ["H", 0.8333, 0.5, 0.3204], ["H", 0.0, 0.8333, 0.3204], ["H", 1.0, 0.3333, 0.3204], ["Ga", 0.9869, 0.4995, 0.999], ["Ga", 0.1729, 0.8327, 0.9983], ["Ga", 0.996, 0.0136, 0.9952], ["Ga", 0.1742, 0.3399, 0.9973], ["Ga", 0.3346, 0.6667, 0.0039], ["Ga", 0.3267, 0.1643, 0.9989], ["Ga", 0.5055, 0.5025, 0.0009], ["Ga", 0.6591, 0.8501, 0.9994], ["Ga", 0.5129, 0.9963, 0.9988], ["Ga", 0.6519, 0.3197, 0.9977], ["Ga", 0.839, 0.6812, 0.9981], ["Ga", 0.829, 0.1631, 0.0096], ["N", 0.1609, 0.6605, 0.0123], ["N", 0.3411, 0.0011, 0.0107], ["N", 0.1637, 0.1705, 0.012], ["N", 0.3366, 0.5003, 0.0138], ["N", 0.4926, 0.83, 0.0165], ["N", 0.4945, 0.3314, 0.0129], ["N", 0.6688, 0.6791, 0.0109], ["N", 0.8318, 0.9981, 0.0144], ["N", 0.6648, 0.1672, 0.0146], ["N", 0.821, 0.5001, 0.0112], ["N", 0.0086, 0.8449, 0.0107], ["N", 0.9992, 0.3346, 0.0115], ["Ga", 0.1656, 0.6666, 0.0518], ["Ga", 0.3347, 0.0001, 0.0506], ["Ga", 0.1659, 0.1668, 0.0509], ["Ga", 0.3339, 0.4992, 0.0524], ["Ga", 0.4998, 0.8335, 0.0537], ["Ga", 0.4988, 0.3327, 0.0516], ["Ga", 0.6674, 0.6688, 0.0509], ["Ga", 0.8339, 0.9966, 0.0531], ["Ga", 0.6635, 0.1669, 0.0533], ["Ga", 0.8304, 0.5, 0.0508], ["Ga", 0.0018, 0.8359, 0.0504], ["Ga", 0.0035, 0.3365, 0.0521], ["N", 0.0, 0.5, 0.0648], ["N", 0.1667, 0.8333, 0.0648], ["N", 0.0, 0.0, 0.0648], ["N", 0.1667, 0.3333, 0.0648], ["N", 0.3333, 0.6667, 0.0648], ["N", 0.3333, 0.1667, 0.0648], ["N", 0.5, 0.5, 0.0648], ["N", 0.6667, 0.8333, 0.0648], ["N", 0.5, 0.0, 0.0648], ["N", 0.6667, 0.3333, 0.0648], ["N", 0.8333, 0.6667, 0.0648], ["N", 0.8333, 0.1667, 0.0648], ["Ga", 0.0, 0.5, 0.104], ["Ga", 0.1667, 0.8333, 0.104], ["Ga", 0.0, 0.0, 0.104], ["Ga", 0.1667, 0.3333, 0.104], ["Ga", 0.3333, 0.6667, 0.104], ["Ga", 0.3333, 0.1667, 0.104], ["Ga", 0.5, 0.5, 0.104], ["Ga", 0.6667, 0.8333, 0.104], ["Ga", 0.5, 0.0, 0.104], ["Ga", 0.6667, 0.3333, 0.104], ["Ga", 0.8333, 0.6667, 0.104], ["Ga", 0.8333, 0.1667, 0.104], ["N", 0.1667, 0.6667, 0.1168], ["N", 0.3333, 1.0, 0.1168], ["N", 0.1667, 0.1667, 0.1168], ["N", 0.3333, 0.5, 0.1168], ["N", 0.5, 0.8333, 0.1168], ["N", 0.5, 0.3333, 0.1168], ["N", 0.6667, 0.6667, 0.1168], ["N", 0.8333, 1.0, 0.1168], ["N", 0.6667, 0.1667, 0.1168], ["N", 0.8333, 0.5, 0.1168], ["N", 0.0, 0.8333, 0.1168], ["N", 1.0, 0.3333, 0.1168], ["Ga", 0.1667, 0.6667, 0.156], ["Ga", 0.3333, 1.0, 0.156], ["Ga", 0.1667, 0.1667, 0.156], ["Ga", 0.3333, 0.5, 0.156], ["Ga", 0.5, 0.8333, 0.156], ["Ga", 0.5, 0.3333, 0.156], ["Ga", 0.6667, 0.6667, 0.156], ["Ga", 0.8333, 1.0, 0.156], ["Ga", 0.6667, 0.1667, 0.156], ["Ga", 0.8333, 0.5, 0.156], ["Ga", 0.0, 0.8333, 0.156], ["Ga", 1.0, 0.3333, 0.156], ["N", 0.0, 0.5, 0.1688], ["N", 0.1667, 0.8333, 0.1688], ["N", 0.0, 0.0, 0.1688], ["N", 0.1667, 0.3333, 0.1688], ["N", 0.3333, 0.6667, 0.1688], ["N", 0.3333, 0.1667, 0.1688], ["N", 0.5, 0.5, 0.1688], ["N", 0.6667, 0.8333, 0.1688], ["N", 0.5, 0.0, 0.1688], ["N", 0.6667, 0.3333, 0.1688], ["N", 0.8333, 0.6667, 0.1688], ["N", 0.8333, 0.1667, 0.1688], ["Ga", 0.0, 0.5, 0.2079], ["Ga", 0.1667, 0.8333, 0.2079], ["Ga", 0.0, 0.0, 0.2079], ["Ga", 0.1667, 0.3333, 0.2079], ["Ga", 0.3333, 0.6667, 0.2079], ["Ga", 0.3333, 0.1667, 0.2079], ["Ga", 0.5, 0.5, 0.2079], ["Ga", 0.6667, 0.8333, 0.2079], ["Ga", 0.5, 0.0, 0.2079], ["Ga", 0.6667, 0.3333, 0.2079], ["Ga", 0.8333, 0.6667, 0.2079], ["Ga", 0.8333, 0.1667, 0.2079], ["N", 0.1667, 0.6667, 0.2208], ["N", 0.3333, 1.0, 0.2208], ["N", 0.1667, 0.1667, 0.2208], ["N", 0.3333, 0.5, 0.2208], ["N", 0.5, 0.8333, 0.2208], ["N", 0.5, 0.3333, 0.2208], ["N", 0.6667, 0.6667, 0.2208], ["N", 0.8333, 1.0, 0.2208], ["N", 0.6667, 0.1667, 0.2208], ["N", 0.8333, 0.5, 0.2208], ["N", 0.0, 0.8333, 0.2208], ["N", 1.0, 0.3333, 0.2208], ["H", 0.3333, 1.0, 0.2412], ["H", 0.1667, 0.1667, 0.2412], ["H", 0.3333, 0.5, 0.2412], ["H", 0.5, 0.8333, 0.2412], ["H", 0.6667, 0.6667, 0.2412], ["H", 0.6667, 0.1667, 0.2412], ["H", 0.8333, 0.5, 0.2412], ["H", 0.0, 0.8333, 0.2412], ["H", 1.0, 0.3333, 0.2412], ["O", 0.7286, 0.7074, 0.7284], ["Be", 0.1081, 0.3226, 0.667], ["N", 0.1412, 0.8035, 0.6579], ["Be", 0.9496, 0.2326, 0.8929], ["N", 0.7501, 0.9819, 0.7939], ["O", 0.5313, 0.8318, 0.7095], ["Pr", 0.6468, 0.838, 0.7544], ["N", 0.2517, 0.4729, 0.6577], ["O", 0.6026, 0.6904, 0.6681], ["O", 0.3951, 0.4718, 0.8953], ["N", 0.7096, 0.3397, 0.6015], ["O", 0.1833, 0.8075, 0.9618], ["O", 0.4481, 0.0275, 0.8862], ["O", 0.8977, 0.0146, 0.732], ["Pr", 0.1358, 0.2216, 0.8518], ["O", 0.3011, 0.153, 0.962], ["O", 0.5153, 0.8214, 0.9237], ["Pr", 0.0346, 0.5612, 0.7586], ["N", 0.3053, 0.6796, 0.6017], ["Be", 0.3624, 0.1182, 0.8914], ["O", 0.4907, 0.5006, 0.9629], ["Pr", 0.3458, 0.2223, 0.7404], ["O", 0.3579, 0.1938, 0.8649], ["O", 0.1875, 0.0003, 0.8983], ["O", 0.751, 0.6942, 0.8488], ["Pr", 0.9765, 0.835, 0.7321], ["Pr", 0.0058, 0.2596, 0.7255], ["O", 0.3422, 0.1142, 0.6373], ["N", 0.9509, 0.2865, 0.861], ["Pr", 0.1836, 0.0263, 0.6727], ["O", 0.574, 0.3946, 0.6508], ["O", 0.8668, 0.6004, 0.6588], ["Be", 0.8268, 0.8298, 0.8692], ["Pr", 0.6864, 0.5514, 0.6908], ["O", 0.1886, 0.5749, 0.7952], ["O", 0.9694, 0.8629, 0.7798], ["Pr", 0.5595, 0.427, 0.8663], ["O", 0.2019, 0.3114, 0.7513], ["N", 0.5553, 0.6508, 0.7851], ["Pr", 0.1719, 0.607, 0.9398], ["O", 0.1721, 0.8172, 0.7628], ["O", 0.4645, 0.4212, 0.7111], ["O", 0.1062, 0.181, 0.6574], ["O", 0.4129, 0.7786, 0.8431], ["Pr", 0.6779, 0.5265, 0.7673], ["O", 0.0537, 0.9835, 0.5985], ["Pr", 0.6899, 0.4951, 0.9423], ["Pr", 0.5641, 0.0766, 0.9278], ["Be", 0.0373, 0.9868, 0.8868], ["O", 0.3821, 0.3857, 0.8288], ["N", 0.0031, 0.6673, 0.5871], ["Be", 0.9764, 0.7546, 0.6635], ["O", 0.4897, 0.9337, 0.7613], ["O", 0.2361, 0.0058, 0.7159], ["O", 0.8522, 0.7024, 0.9613], ["O", 0.9079, 0.85, 0.9006], ["O", 0.9114, 0.2979, 0.7636], ["O", 0.0435, 0.3851, 0.913], ["Pr", 0.9435, 0.082, 0.6218], ["Pr", 0.6568, 0.1539, 0.7789], ["Pr", 0.122, 0.5007, 0.6215], ["N", 0.7843, 0.1491, 0.9107], ["Pr", 0.6594, 0.1148, 0.8571], ["Pr", 0.9787, 0.4142, 0.8188], ["N", 0.6006, 0.2637, 0.9616], ["Pr", 0.3374, 0.8581, 0.7254], ["Pr", 0.4296, 0.6926, 0.8843], ["N", 0.1985, 0.3966, 0.9602], ["N", 0.1146, 0.303, 0.6021], ["Pr", 0.9372, 0.2574, 0.9499], ["O", 0.9589, 0.4774, 0.9623], ["N", 0.5248, 0.0704, 0.8172], ["Pr", 0.9353, 0.7255, 0.8207], ["Pr", 0.7707, 0.9318, 0.9197], ["N", 0.9707, 0.0411, 0.9584], ["Pr", 0.7291, 0.5413, 0.6196], ["Be", 0.1402, 0.92, 0.7831], ["Pr", 0.2316, 0.8559, 0.8651], ["O", 0.3819, 0.6721, 0.9663], ["N", 0.2059, 0.6152, 0.7202], ["Pr", 0.2298, 0.8818, 0.6152], ["O", 0.7134, 0.0059, 0.6478], ["N", 0.8626, 0.5325, 0.7921], ["Be", 0.4456, 0.2171, 0.9493], ["O", 0.1918, 0.8994, 0.8157], ["O", 0.0335, 0.6227, 0.8479], ["Pr", 0.3472, 0.3457, 0.6331], ["O", 0.04, 0.142, 0.8974], ["O", 0.9364, 0.853, 0.6799], ["N", 0.9803, 0.3227, 0.6826], ["N", 0.6135, 0.9518, 0.9699], ["Pr", 0.9185, 0.4674, 0.8827], ["O", 0.0924, 0.2776, 0.8105], ["O", 0.6924, 0.8617, 0.8748], ["Pr", 0.3139, 0.4574, 0.7905], ["Pr", 0.744, 0.9091, 0.6866], ["Pr", 0.0589, 0.9005, 0.9403], ["Pr", 0.3835, 0.1721, 0.8131], ["Pr", 0.9871, 0.0937, 0.7807], ["O", 0.7223, 0.855, 0.5989], ["Pr", 0.0387, 0.5576, 0.6862], ["O", 0.9027, 0.5899, 0.7213], ["O", 0.212, 0.0846, 0.7788], ["Pr", 0.2487, 0.2796, 0.9229], ["Pr", 0.5348, 0.7961, 0.6247], ["Pr", 0.6359, 0.799, 0.8242], ["Pr", 0.3885, 0.5793, 0.6976], ["Be", 0.3613, 0.5184, 0.9626], ["O", 0.9915, 0.959, 0.8559], ["O", 0.7108, 0.3399, 0.8554], ["N", 0.4856, 0.9851, 0.6048], ["O", 0.2164, 0.6926, 0.8965], ["Be", 0.5025, 0.8114, 0.9539], ["N", 0.5236, 0.2852, 0.7718], ["O", 0.5081, 0.5056, 0.6011], ["Pr", 0.3465, 0.8291, 0.7997], ["O", 0.7377, 0.5008, 0.9004], ["O", 0.4398, 0.2227, 0.918], ["Pr", 0.5898, 0.1721, 0.6337]]}, "definitions": "The barrier for holes is the channel's valence edge less the insulator's, and that for electrons is the insulator's conduction edge less the channel's. By our own rule, the glass's valence edge passes over one filled level for every 20 anions, which in oxides usually puts it 0.2 to 0.7 eV under the highest, and with nitrogen can put it further. Its conduction edge passes over up to as many empty levels that are spread over fewer than ten atoms.", "run_times": ["r²SCAN and HSE06 on the channel's crystal in our DFT code (4 atoms): 11 s on 16 vCPUs (Intel Xeon).", "melt, quench and vibrations of the glass with PET-MAD, 6 runs (100 atoms): 1,668 to 1,767 s each on 4 vCPUs (AMD EPYC).", "r²SCAN relaxation of the glass in our DFT code, 6 runs (100 atoms): 410 to 947 s each on 16 vCPUs (AMD EPYC, Intel Xeon).", "levels of the glass in our DFT code, once with HSE06 and twice with dielectric-dependent PBE0, 6 runs (100 atoms): 228 to 587 s each on 16 vCPUs (AMD EPYC, Intel Xeon).", "melt and quench of the insulator on the channel with PET-MAD, 10 runs (287 atoms): 1,075 to 1,785 s each on 16 vCPUs (AMD EPYC).", "r²SCAN relaxation of the stack in our DFT code, 10 runs (377 atoms): 597 to 1,697 s each on 16 vCPUs (AMD EPYC, Intel Xeon)."]}